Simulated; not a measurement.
{"formula": "ZrV2", "space_group": "P6_3/mmc", "property": "magnetic moments under pressure", "method": {"name": "r²SCAN, from cells of slightly less and more volume with the shape and atoms relaxed, at 0 K", "program": "dft", "known_error": "In our tests of r²SCAN on three strongly magnetic metals, the net moment's fall with pressure was within 12% of the measured one in two of them, but three times too small in YFe₂, and in 29 crystals whose d ln m/d ln V was 1 or more, another meta-GGA found no magnetic order in half, and typically differed by a factor of two in the rest."}, "notes": ["The remaining notes are on the crystal's structure and ground state.", "r²SCAN can give a metal moments that are too large, or that the real one lacks, and can choose the wrong order."], "caution": "Some of these results are doubtful; see the notes after them.", "structure": {"cell": {"a": 5.211, "c": 8.685}, "sites": [["Zr", "4f", "1/3", "2/3", 0.0649], ["V", "2a", 0, 0, 0], ["V", "6h", 0.8329, 0.6658, 0.25]], "relaxed_in": "r²SCAN", "starting_structure": "a calculated one from the Materials Project"}, "values": {"log_moment_slope_with_log_volume": 3.44, "hydrostatic_bulk_modulus_GPa": 109}, "measured": ["Measured on ZrV2 (Fd-3m): bulk modulus 135.1 GPa (resonant ultrasound spectroscopy)."], "ground_state": {"method": "r²SCAN", "program": "dft", "energy_above_hull_meV_per_atom": 48, "magnetic_order": "ferrimagnetic", "kind_of_order_is_decided_in_this_method": false}, "notes_on_the_results": {"notes": ["With 2% less and more volume (steps of 0.02 in ln V), and the shape and atoms relaxed, in the same magnetic order, the pressure changes by +2.23 and −2.14 GPa, which is a bulk modulus of 109 GPa. Each 1% of volume changes a by 0.28% and c by 0.44%.", "The integral of the spin density's size, which is 0.94 μB per atom, changes by −7.39% when squeezed and by +6.38% when stretched, so d ln m/d ln V is 3.44. The net moment changes by −0.036 and +0.016 μB per formula unit.", "In this method a strain lowers the structure's energy, so it is mechanically unstable, and these results are for it with its symmetry kept.", "The remaining notes are on the crystal's structure and ground state.", "The magnetic order is undecided, since the lowest states are too close to rank with confidence."]}, "run_times": {"this_property": ["r²SCAN relaxation in a fixed cell, 7 runs (12 atoms, 600 k-points, spin-polarised): from 15 s (1 step) to 38 s (4 steps) on 16 vCPUs (AMD EPYC), summing to 3.2 min."]}}